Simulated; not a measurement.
{"formula": "PuO2(OH)2", "space_group": "C2/m", "property": "effective masses", "method": {"name": "r²SCAN+rVV10 without spin–orbit coupling or phonons, as the bare bands' conductivity masses, averaged over each edge's carriers at 300 K", "program": "The DFT code and BoltzTraP2 26.3.1"}, "notes": ["The layers lie in the ab plane.", "A carrier's mass is the harmonic mean over directions.", "The distance to the next band is the least at one k-point, among the states within 0.1 eV of the edge.", "The moments are held in their order, which a real crystal may have lost at 300 K. Another order, even of nearly the same energy, can halve or double a heavy mass.", "Values are capped at 50 mₑ. A heavier mass is only rough, and the interpolation's noise can make it far too light.", "In reality an actinide's 5f bands are much changed by spin–orbit coupling and by correlation, which are left out, so the figures for any edge that is made of them are only a rough guide.", "The remaining notes are on the crystal's structure and ground state.", "A partly filled 5f shell has several states in r²SCAN, and a calculation can end in one that is up to 0.1 eV per atom above the lowest, with another gap and another ranking of the magnetic orders.", "r²SCAN puts the filled 5f levels of plutonium too high and the empty ones too low, so the real gap may be much wider than r²SCAN's, as it was by 1.5 to 2 eV in our tests of three dioxides.", "With spin–orbit coupling a gap in r²SCAN+rVV10 is usually too narrow, so it needn't be nearer the real one than the gap without.", "r²SCAN+rVV10 can choose the wrong magnetic order, or give one to a crystal that really has none."], "caution": "Some of these results are doubtful; see the notes after them.", "values": {"electron_mass_mₑ": "over 50", "electron_masses_by_direction_mₑ": {"along a": 20, "along b": "over 50", "normal to the ab plane": "over 50"}, "electron_mass_within_layers_mₑ": 36, "electron_density_of_states_mass_mₑ": 30, "effective_density_of_conduction_states_at_300_K_per_cm3": 4.1e+21, "distance_to_the_next_conduction_band_of_its_spin_eV": 0.37, "hole_mass_mₑ": 3.8, "hole_masses_by_direction_mₑ": {"along a": 1.4, "along b": 16, "normal to the ab plane": "over 50"}, "hole_mass_within_layers_mₑ": 2.6, "hole_density_of_states_mass_mₑ": 11, "effective_density_of_valence_states_at_300_K_per_cm3": 8.7e+20, "distance_to_the_next_valence_band_of_its_spin_eV": 0.03}, "structure": {"cell": {"a": 7.122, "b": 4.197, "c": 5.65, "beta": 113.75}, "sites": [["Pu", "2a", 0, 0, 0], ["O", "4i", 0.1191, 0, 0.3396], ["O", "4i", 0.3032, 0, 0.9034], ["H", "4i", 0.242, 0, 0.7155]], "relaxed_in": "r²SCAN+rVV10", "starting_structure": "a calculated one from the Alexandria database"}, "ground_state": {"method": "r²SCAN+rVV10", "program": "dft", "energy_above_hull_meV_per_atom": 21, "magnetic_order": "antiferromagnetic"}, "notes_on_the_results": {"notes": ["Electrons: 20.4 mₑ along a, 150 along b and 500 normal to the ab plane, with a harmonic mean of 52. Within the layers the mass runs from 20.4 mₑ along a to 150 along b, with a harmonic mean of 35.9, or 29.0 with the heavier counted as 50. Their density-of-states mass, with all bands and valleys, is 29.7 mₑ. At the edge's own wavevector, the next band of its spin lies 0.57 eV higher. Among the states within 0.1 eV of the edge, that vertical distance falls to about 0.37 eV.", "Holes: 1.41 mₑ along a, 15.8 along b and 120 normal to the ab plane, with a harmonic mean of 3.83. Within the layers the mass runs from 1.41 mₑ along a to 15.8 along b, with a harmonic mean of 2.58. Their density-of-states mass, with all bands and valleys, is 10.6 mₑ. At the edge's own wavevector, the next band of its spin lies 0.11 eV lower. Among the states within 0.1 eV of the edge, that vertical distance falls to about 0.03 eV.", "The gap of these bands, 1.33 eV, is well under HSE06's, 3.15, so their edges may be other states than the real ones, or have other shapes.", "The magnetic cell is twice as large as the crystal's primitive cell. That folds the bands, so the next band can be the same one, brought from another wavevector.", "The remaining notes are on the crystal's structure and ground state.", "The crystal's relaxation moved far from the starting structure.", "The ground state's moments on plutonium are the spins alone, without the orbital moments that spin–orbit coupling brings. The real moments on plutonium, and their order, may be quite different, or they may vanish.", "Relaxing the crystal in its magnetic order failed or led to another order, so its structure is not its own minimum."], "on_the_method": {"known_error": "We have no test on magnets or on bands as narrow as its electrons' and holes', whose masses depend strongly on the functional, and whose real carriers often hop as small polarons."}}, "run_times": {"this_property": ["r²SCAN+rVV10 single point with band energies, 6 runs (14 atoms, 270 k-points, spin-polarised): from 26 s (bands at 104 k-points) to 58 s (bands at 261 k-points) on 16 vCPUs (Intel Xeon), summing to 4.3 min.", "BoltzTraP2, band interpolation and Boltzmann transport (14 atoms, 8 bands, 623 irreducible k-points): 10 s on 4 vCPUs (Intel Xeon).", "Together these used 69 vCPU-minutes."]}}